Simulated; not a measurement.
{"film": "amorphous Zn₂SiO₄", "guest": "W", "charge": "+3", "method": "Plane-wave PAW DFT in our DFT code, at Γ, in fixed periodic cells with one added atom of the guest. Many starts were proposed by a learned potential, and r²SCAN found every structure here, with a cutoff of 330 eV, coarse grids and a held total spin. Energies are single points at those structures, with a free spin and the program's search for lower electronic states, in r²SCAN, r²SCAN+rVV10 and PBEsol at 570 eV, and in HSE06 and DD-PBE0 at 510 eV. (The cutoffs are smooth, and the program's warnings quote their upper ends, 10% higher.) Another method may prefer another site, spin or path than r²SCAN's. DD-PBE0 is PBE0 with 1/ε∞ of exact exchange, here 0.32. A full shell with a wide gap was tested for a magnetic state only in r²SCAN. There is no spin–orbit coupling, and no thermal or zero-point term. A cell's highest filled and lowest empty Kohn–Sham levels are given where they lie at the guest, shifted for its images, which can put them outside the gap.", "cells": "The film is modelled by 5 periodic cells, with no surface, which were chosen from 8 for a low energy and a wide gap. They were quenched from the melt, with springs to keep hot anions from pairing: 5 by the learned potential NEP89, under 1 GPa, at a median of about 8 K/ps. The learned potential PET-MAD-S 1.6 then annealed each briefly and kept whichever of 320 or more local disturbances lowered it, and r²SCAN+rVV10 relaxed it to zero stress. This record uses 2 of them.", "check_against_measurements": "This film and charge haven't been checked. In the method's main check, which it missed, singly charged ions' barriers in SiO₂ and As₂Se₃ were about a quarter too low. Six looser comparisons were from 56% too low to 31% too high, and four disputed or doubtful measurements were missed by factors of 2 to 9.", "known_errors": "Cells' barriers scatter by a median 21% of their mean. A missed chain leaves a barrier too high, and a missed site too low. Searched twice as hard from another seed, 11 barriers under 2.8 eV moved by a mean of 7% (37% at worst). Higher ones are usually too high: 11 moved by a mean of 12% (39% at worst), mostly downwards. The RPA, at r²SCAN's structures, differed from 113 full shells' barriers by a mean of 4%, and VASP's r²SCAN from 14 barriers by 1%. In cells four times as large, 9 barriers at charge +1 moved by a mean of 1.4%, and 3 other saddles weren't found again. Real films have rarer and deeper traps, and other defects, than a few small cells do.", "film_alone": {"atoms_in_a_cell": {"O": 64, "Si": 16, "Zn": 32}, "density_g_per_cm3": 4.56, "r²SCAN_permittivity_at_Γ_as_a_median_of_three_cells": {"static": 9.92, "optical": 3.15}, "gap_at_Γ_eV": {"r²SCAN": 2.85, "r²SCAN+rVV10": 2.79, "PBEsol": 2.27, "HSE06": 4.15, "DD-PBE0": 5.62}}, "definitions": "A cell's barrier is the highest top on the lowest chain of hops found that takes the guest from its lowest site to a site at least 10 Å away, and counts from the lowest site. The search, in r²SCAN, pulled the guest from the low sites in many directions, ran elastic bands between some of them, converged the saddles that mattered, and relaxed to both sides of each. The other methods were run only at the first site and r²SCAN's one or two highest tops, so they can miss their own highest. It's that atom's own barrier, with no field and no other defect. The charge is the whole cell's, and the barrier has no correction for its images. The film's strain energy is that of its atoms as they stand, with the guest taken away, over the untouched film. Its lasting change compares the last site with the first, each emptied and relaxed. Two of the film's atoms count as bonded up to 0.33 Å over their covalent radii's sum, unless both are Si, Ge, B or P and they share two or more N, O or C neighbours. A bond is listed as broken or made only if their distance also changes by over 0.5 Å, and a metal's contacts with metals, Si or Ge aren't listed.", "this_charge's_mean_energy_over_the_stablest_at_mid-gap_eV": {"r²SCAN": 0.0, "HSE06": 0.0}, "mean_barrier_eV": {"r²SCAN": 5.53, "r²SCAN+rVV10": 5.52, "PBEsol": 5.16, "HSE06": 5.74, "DD-PBE0": 5.9}, "methods_spread_percent_of_r²SCAN's": 13, "methods_agree_on_the_cells'_order": false, "rates": {"about": "log₁₀ of the rate a second of such a move, from each method's mean barrier, with an assumed prefactor of 10¹³ a second, no field, and the film and the charge unchanged. An error of 0.2 eV is 1.5 powers of ten at 400 °C.", "100 °C": {"r²SCAN": -61.7, "r²SCAN+rVV10": -61.6, "PBEsol": -56.7, "HSE06": -64.5, "DD-PBE0": -66.7, "r²SCAN's_slowest_and_fastest_cells": [-63.9, -59.6]}, "400 °C": {"r²SCAN": -28.4, "r²SCAN+rVV10": -28.3, "PBEsol": -25.6, "HSE06": -30.0, "DD-PBE0": -31.2, "r²SCAN's_slowest_and_fastest_cells": [-29.6, -27.3]}}, "by_cell": {"cell 1": {"search": "173 pulls and 5 bands met 135 sites and 10 converged saddles, in 9,355 force calls, of which the last 5,400 gained little or nothing.", "barrier_eV": {"r²SCAN": 5.69, "r²SCAN+rVV10": 5.7, "PBEsol": 5.26, "HSE06": 5.73, "DD-PBE0": 5.83}, "r²SCAN": {"lowest_site": {"film's_bonds_changed": {"broken": {"Zn–O": 18}, "made": {"Zn–O": 12}}, "neighbours_Å": "O 1.84, O 1.85, O 2.03, O 2.06, O 2.12, O 2.18", "guest's_Bader_charge_e": 2.84, "cell's_moment_μB": 1.0, "guest's_Hirshfeld_moment_μB": 0.8, "highest_filled_level": {"over_the_film's_valence_edge_eV": 0.47, "share_on_the_guest": 0.6}, "film's_strain_energy_eV": 12.13, "atoms_within_3.6_Å_of_the_guest_xyz": "O -0.48 1.65 -0.65; O 1.02 -1.38 0.68; O -1.43 -1.27 -0.68; O -1.27 0.02 1.62; O 1.71 1.02 0.73; O 1.11 -0.05 -1.87; Zn 2.95 0.32 -0.69; Zn -2.32 2.17 -0.87; Zn 1.03 2.83 -1.37; Si -2.62 -0.97 -1.84; Zn 2.27 -1.27 2.18; Zn 1.28 -3.15 -0.03; Si 1.79 2.49 1.50; Si -1.48 -0.81 3.05; Zn -1.62 -3.08 0.19; Zn -2.86 1.53 1.43"}, "highest_top": {"distance_from_the_lowest_site_Å": 2.8, "film's_bonds_changed_since_then": {"broken": {"Zn–O": 6}, "made": {"Zn–O": 8}}, "neighbours_Å": "O 1.77, O 1.96, O 1.96, O 1.99, O 2.27, O 2.64, Zn 3.25", "guest's_Bader_charge_e": 2.58, "cell's_moment_μB": 1.0, "guest's_Hirshfeld_moment_μB": 0.71, "lowest_empty_level": {"over_the_film's_valence_edge_eV": 0.59, "share_on_the_guest": 0.59}, "film's_strain_energy_eV": 12.14, "atoms_within_3.6_Å_of_the_guest_xyz": "O -0.35 -1.03 -1.39; O 0.68 -0.85 1.63; O 1.38 1.23 0.67; O -1.50 1.30 0.12; O 2.06 -0.89 -0.36; Si 2.20 -0.21 1.12; O 0.03 2.12 -1.57; Zn 1.38 -0.66 -2.49; Zn -2.35 -0.87 -1.52; Si -1.62 2.08 -1.45; O -2.20 -0.05 2.20; Zn 0.97 3.03 0.06; Si -2.32 1.43 1.66; Zn -2.77 -1.44 0.92; O -2.30 1.00 -2.42"}, "hops": [{"top_eV": 2.01, "top_is": "the highest point of a pull or a band, as no saddle converged", "neighbours_at_the_top_Å": "O 1.83, O 1.86, O 1.88, O 1.96, O 2.18", "next_site_eV": 0.46, "neighbours_there_Å": "O 1.78, O 1.89, O 1.94, O 2.02, O 2.09", "guest_moves_Å": 0.7, "film's_largest_move_Å": 1.4, "lesser_sites_passed": 1}, {"top_eV": 5.69, "neighbours_at_the_top_Å": "O 1.77, O 1.96, O 1.96, O 1.99, O 2.27, O 2.64, Zn 3.25", "next_site_eV": 3.28, "neighbours_there_Å": "O 1.84, O 1.93, O 1.97, O 2.01, O 2.02, O 2.30", "guest_moves_Å": 4.6, "film's_largest_move_Å": 2.7, "lesser_sites_passed": 4}, {"top_eV": 4.14, "neighbours_at_the_top_Å": "O 1.80, O 1.86, O 1.95, O 1.98, O 2.25, O 2.69", "next_site_eV": 2.41, "neighbours_there_Å": "O 1.80, O 1.83, O 1.90, O 1.93, O 2.35", "guest_moves_Å": 0.6, "film's_largest_move_Å": 1.6}, {"top_eV": 4.65, "neighbours_at_the_top_Å": "O 1.78, O 1.86, O 1.95, O 1.96, O 2.45", "next_site_eV": 1.98, "neighbours_there_Å": "O 1.77, O 1.91, O 1.96, O 2.04, O 2.05, O 2.56", "guest_moves_Å": 2.6, "film's_largest_move_Å": 3.4, "lesser_sites_passed": 5}, {"top_eV": 3.77, "neighbours_at_the_top_Å": "O 1.76, O 1.86, O 2.02, O 2.05, O 2.37, O 2.51", "next_site_eV": 2.45, "neighbours_there_Å": "O 1.84, O 1.86, O 1.88, O 1.89, O 2.30", "guest_moves_Å": 1.8, "film's_largest_move_Å": 1.2, "lesser_sites_passed": 2}, {"top_eV": 4.03, "neighbours_at_the_top_Å": "O 1.81, O 1.83, O 1.89, O 1.94, O 2.75", "next_site_eV": 3.24, "neighbours_there_Å": "O 1.79, O 1.87, O 1.90, O 1.96, O 2.16", "guest_moves_Å": 1.3, "film's_largest_move_Å": 1.7, "lesser_sites_passed": 1}], "film's_bonds_changed_at_the_end": {"broken": {"Zn–O": 26}, "made": {"Zn–O": 27}}, "lasting_change_in_the_film_eV": 2.79}}, "cell 2": {"search": "638 pulls (26 of them drawing together atoms of the film that had lost a bond) and 22 bands met 524 sites and 28 converged saddles, in 39,408 force calls, of which the last 8,290 gained little or nothing. It had gone on from a lower site that was found after it first ended.", "barrier_eV": {"r²SCAN": 5.38, "r²SCAN+rVV10": 5.33, "PBEsol": 5.05, "HSE06": 5.75, "DD-PBE0": 5.97}, "r²SCAN": {"lowest_site": {"film's_bonds_changed": {"broken": {"Zn–O": 54, "Si–O": 1}, "made": {"Zn–O": 49, "Si–O": 1}}, "neighbours_Å": "O 1.84, O 1.88, O 1.98, O 2.01, O 2.09, O 2.45", "guest's_Bader_charge_e": 2.81, "cell's_moment_μB": 1.0, "guest's_Hirshfeld_moment_μB": 0.77, "highest_filled_level": {"over_the_film's_valence_edge_eV": 0.71, "share_on_the_guest": 0.6}, "lowest_empty_level": {"over_the_film's_valence_edge_eV": 1.95, "share_on_the_guest": 0.41}, "film's_strain_energy_eV": 11.31, "atoms_within_3.6_Å_of_the_guest_xyz": "O -1.45 0.81 -0.79; O -0.36 -1.57 0.98; O -0.05 0.83 1.79; O 1.38 1.44 -0.22; O 1.62 -1.10 -0.72; O -0.61 -1.67 -1.69; Si 1.01 -1.84 -2.10; Zn 1.22 2.31 1.61; Zn -0.36 -1.14 2.87; Zn -1.26 -2.94 -0.10; O -2.75 0.05 1.86; Si -2.36 2.20 -1.08; Si 2.12 2.39 -1.35; O 3.06 -0.06 1.88"}, "highest_top": {"distance_from_the_lowest_site_Å": 2.0, "film's_bonds_changed_since_then": {"broken": {"Zn–O": 15}, "made": {"Zn–O": 9}}, "neighbours_Å": "O 1.78, O 1.90, O 1.90, O 2.05, O 2.82", "guest's_Bader_charge_e": 2.75, "cell's_moment_μB": 1.0, "guest's_Hirshfeld_moment_μB": 0.83, "highest_filled_level": {"over_the_film's_valence_edge_eV": -0.43, "share_on_the_guest": 0.56}, "lowest_empty_level": {"over_the_film's_valence_edge_eV": 1.2, "share_on_the_guest": 0.59}, "film's_strain_energy_eV": 13.43, "atoms_within_3.6_Å_of_the_guest_xyz": "O -0.63 1.38 0.93; O -0.36 0.21 -1.85; O 0.68 -1.77 -0.08; O -1.94 -0.64 -0.22; O 1.03 -0.99 2.43; O 2.93 -0.40 -0.05; Si 2.30 -1.77 -0.69; Zn 0.07 -1.80 -2.51; Si -1.66 2.72 0.65; O 1.91 -1.52 -2.26; Si -0.50 1.32 -3.09; O 1.83 2.80 -0.66; O 2.47 1.73 1.65; Zn 2.78 -0.25 2.02; O -1.75 -2.17 2.06; Zn 0.15 -2.77 2.18"}, "hops": [{"top_eV": 5.27, "top_is": "the highest point of a pull or a band, as no saddle converged", "neighbours_at_the_top_Å": "O 1.87, O 1.90, O 2.00, O 2.00, O 2.23, O 2.31, O 2.45", "next_site_eV": 1.8, "neighbours_there_Å": "O 1.82, O 1.82, O 2.04, O 2.05, O 2.10, O 2.56", "guest_moves_Å": 1.0, "film's_largest_move_Å": 1.3, "lesser_sites_passed": 3}, {"top_eV": 5.38, "top_is": "the highest point of a pull or a band, as no saddle converged", "neighbours_at_the_top_Å": "O 1.78, O 1.90, O 1.90, O 2.05, O 2.82", "next_site_eV": 1.23, "neighbours_there_Å": "O 1.81, O 1.83, O 1.97, O 2.00, O 2.02", "guest_moves_Å": 2.1, "film's_largest_move_Å": 2.0}, {"top_eV": 4.16, "top_is": "the highest point of a pull or a band, as no saddle converged", "neighbours_at_the_top_Å": "O 1.80, O 1.80, O 1.96, O 2.13, O 2.56, O 2.57, O 2.82", "next_site_eV": 1.36, "neighbours_there_Å": "O 1.83, O 1.90, O 1.96, O 2.08, O 2.10, O 2.15", "guest_moves_Å": 1.5, "film's_largest_move_Å": 2.3, "lesser_sites_passed": 5}, {"top_eV": 5.32, "top_is": "the highest point of a pull or a band, as no saddle converged", "neighbours_at_the_top_Å": "O 1.93, O 1.96, O 1.99, O 1.99, O 2.07, O 2.08", "next_site_eV": 0.96, "neighbours_there_Å": "O 1.80, O 1.89, O 1.91, O 2.01, O 2.17, O 2.42", "guest_moves_Å": 6.1, "film's_largest_move_Å": 3.3, "lesser_sites_passed": 5}, {"top_eV": 3.72, "top_is": "the highest point of a pull or a band, as no saddle converged", "neighbours_at_the_top_Å": "O 1.85, O 1.86, O 1.91, O 1.91, O 2.31, O 2.73", "next_site_eV": 0.08, "neighbours_there_Å": "O 1.79, O 1.92, O 1.99, O 2.06, O 2.07, O 2.12", "guest_moves_Å": 2.2, "film's_largest_move_Å": 2.1, "lesser_sites_passed": 3}, {"top_eV": 3.39, "top_is": "the highest point of a pull or a band, as no saddle converged", "neighbours_at_the_top_Å": "O 1.74, O 1.91, O 1.92, O 2.07, O 2.15, Zn 2.81", "next_site_eV": 2.54, "neighbours_there_Å": "O 1.74, O 1.92, O 1.93, O 1.95, O 2.11, Zn 2.72", "guest_moves_Å": 1.7, "film's_largest_move_Å": 1.4, "lesser_sites_passed": 2}], "film's_bonds_changed_at_the_end": {"broken": {"Zn–O": 36, "Si–O": 2}, "made": {"Zn–O": 33, "Si–O": 2}}, "lasting_change_in_the_film_eV": -0.04}}}, "doubts": ["Some of these results are doubtful; see the notes after them."], "notes_on_the_results": {"doubts": ["In cell 1 the guest leaves the film damaged, so a lower way probably exists, which may be a collective one.", "The highest top in cell 2 is the highest point of a pull or a band, as no saddle converged, so it's rough."]}, "run_times": ["further relaxations at one charge, in r²SCAN at the searches' cutoff, in our DFT code, 2 runs (113 atoms): 204 to 284 s each on one H100.", "a stretch of the search for hops, in r²SCAN at the searches' cutoff, in our DFT code, 7 runs (113 atoms): 643 to 3,226 s each on one H100.", "searches for saddles and their ends with a learned potential, and not DFT, 6 runs (113 atoms): 776 to 1,265 s each on one shared H100.", "bands that could complete a lower chain, in r²SCAN at the searches' cutoff, in our DFT code, 2 runs (113 atoms): 54 to 100 s each on one H100.", "single points in r²SCAN, with the search for lower states, in our DFT code, 9 runs (112 to 113 atoms): 117 to 1,101 s each on 8 vCPUs (AMD EPYC 9755).", "single points in r²SCAN, then r²SCAN+rVV10, then PBEsol, with the search for lower states, in our DFT code, 5 runs (113 atoms): 214 to 320 s each on 8 vCPUs (AMD EPYC 9755).", "single points in HSE06, then DD-PBE0, with the search for lower states, in our DFT code, 5 runs (113 atoms): 37 to 63 s each on one H100.", "relaxations of the film with the guest taken out, in r²SCAN at the searches' cutoff, in our DFT code, 3 runs (112 atoms): 398 to 734 s each on 4 vCPUs (AMD EPYC 9755)."]}